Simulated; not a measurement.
{"fragment": "Ru(cymene)(tmm)", "formula": "RuC14H20", "covered_by": "O*, 8 in the cell, or 5.0 a nm²", "abbreviations": {"tmm": "trimethylenemethane, C4H6", "cymene": "p-cymene, C10H14"}, "face": "Ru(0001)", "about": "Part of a network of reactions for the thermal atomic layer deposition of Ru on itself. The slab was cut from the crystal at rev-vdW-DF2's lattice (a = 2.711, c = 4.276 Å), and is 6.4 Å thick, with its lowest 50% of atoms held. In rev-vdW-DF2's tests of this slab with Cl, CO and an adatom, a finer k-mesh than the energies' moved an energy of adsorption by up to 0.01 eV (0.5%), a wider cell (where the site was the same) by 0.01 eV (0.6%), and more held layers by 0.07 eV (3.3%), where the percentages are of those energies' mean size.", "method": "Plane-wave PAW DFT in our DFT code. rev-vdW-DF2 made the structures and vibrations, from starts that learned potentials proposed, and r²SCAN+rVV10, optB88-vdW and RPBE are single points on those structures. optB88-vdW is close kin to rev-vdW-DF2, so their agreement shows little. RPBE has no dispersion, so it binds large fragments too weakly, to the slab and to each other. A star marks what is adsorbed. Energies are electronic, with no zero-point energy unless they say so. PET-MAD ran with D3 dispersion. The slab is Ru100, with its lowest 50 atoms held, in a cell of 1.59 nm² by 27.5 Å, with a dipole correction. Its k-mesh is 2×2 shifted for structures and 3×3 shifted for energies, which are extrapolated from a Gaussian smearing of 0.2 eV. Each energy had a search for lower electronic states. rev-vdW-DF2's also tested for a magnet, and the other methods have spin only where it found one. In a bond or a structure the slab's atoms are marked (s) and the layer's (l), and z is from the slab's highest atom under the layer alone. Atoms count as bonded within 1.22 times the sum of their covalent radii plus 0.1 Å, and hollows of different stacking aren't told apart. Wavenumbers are with the slab held still, so by the reduced mass the stretch of a bond to one of its atoms is too low, by up to about half where that atom is much the lighter. The layer is held still too, so the stretch of a heavy atom's bond to one of its light atoms can be several times too low. The layer's copies are spectators, and whatever the equation names is added to them. Every structure has that same count, which stay whole on the slab but are arranged anew, and its energy is taken against the layer alone, as its own search arranged it, which needn't be the lowest way. What is added can squeeze the spectators into the rest of a small cell, which can cost more than on a wide face at this coverage. Only a metal atom that is added, bare or in a complex, may bond to spectators, and not if one of its ligands is their like. Any other bond to one counts as another species, and so as another step. Whether such a layer would form, or last at a process's temperature, isn't tested here.", "the_layer_alone_in_rev-vdW-DF2": {"copies_by_their_bonds": {"O to 3 Ru": 8}}, "known_errors": ["Against 9 binding energies of H, O and small molecules on Ru, Rh and Ir, derived from measurements, the mean absolute error was 0.33 eV (29% of the mean size) in rev-vdW-DF2, 0.49 (43%) in r²SCAN+rVV10, 0.33 (29%) in optB88-vdW and 0.29 (25%) in RPBE. In rev-vdW-DF2, all of them were too strong. RPBE's error is mostly that of NH₃ and two alkanes, which it binds too weakly or not at all. In rev-vdW-DF2, 7 differences between them of over 0.2 eV (0.61 on average) were 25% off, and 100% had the right sign. So rev-vdW-DF2 missed our pass mark (0.2 eV and 25%, with differences under 50% off and 85% right in sign). Trends between faces are barely tested. No measured case had a halogen, a precursor or a large ligand, or was on Mo or a compound.", "In all 26 whole reactions that were checked against tabulated enthalpies (of metal halides, carbonyls and RuO₄), all four methods put the way from the gaseous precursor to the film too far uphill, by a mean 1.6 to 1.9 eV a molecule (47% to 57% of the mean size). Their spread doesn't show this error, and how it's shared among the steps is unknown.", "That check is of clean faces. Among spectators only two values were checked, water's binding among O on Ru and CO's barrier to burning among O on Rh (with 0.44 of a layer, against the measured 0.5), and the mean absolute error was 0.18 eV (20% of the mean size) in rev-vdW-DF2, 0.33 (37%) in r²SCAN+rVV10, 0.18 (21%) in optB88-vdW and 0.27 (30%) in RPBE. These are too few for a pass.", "A lower arrangement may exist. A fragment that is no step's reactant has seldom had such a start.", "Of 161 random states and tops on covered faces, a search twice as long from another seed found one lower by over 0.1 eV for 29 (18%), by 1.12 eV at most, and only a higher one for 25. It found one for 1 of the 2 that had none.", "In 14 random cases with no spin in the narrower cells, VASP's r²SCAN+rVV10 gave the saddles' heights over their two ends within 0.008 eV of this program's on average (1.0% of their mean size), and 0.04 eV at worst."], "search": "The learned potential PET-MAD relaxed 56 starts, and then 32 changes to the lowest. The starts brought the free molecule down onto the layer or into a hole in it, or took its poses from the clean face, so a lower form may lie behind a barrier. Another learned potential relaxed the lowest again. DFT relaxed 6 of the proposed structures. The given state is from one that was taken from the path of a step.", "reaction": "Ru(cymene)(tmm)(g) → Ru(cymene)(tmm)*", "its_energy_eV": {"covered": {"rev-vdW-DF2": -1.53, "r²SCAN+rVV10": -1.89, "optB88-vdW": -1.64, "RPBE": 1.34, "range": "3.23 eV, 202% of their mean size (0.36 eV without RPBE)", "signs": "differ, but only by RPBE's"}, "clean": {"rev-vdW-DF2": -1.8, "r²SCAN+rVV10": -2.28, "optB88-vdW": -1.74, "RPBE": 1.04}}, "rise_from_the_clean_face_eV": {"rev-vdW-DF2": 0.26, "r²SCAN+rVV10": 0.39, "optB88-vdW": 0.1, "RPBE": 0.3, "range": "0.29 eV, 110% of their mean size (0.29 eV without RPBE)", "signs": "agree"}, "in_rev-vdW-DF2": {"bonded": "Ru to 2 Ru; C to 2 Ru; H to 1 Ru", "bonded_on_the_clean_face": "C to 1 Ru (×3); H to 1 Ru", "bonds_to_the_slab_Å": {"Ru1–Ru(s)": [2.96, 3.0], "C2–Ru(s)": [2.15, 2.33], "H4–Ru(s)": [1.9]}, "own_bonds_Å": {"C2–H4": 1.17, "Ru1–C5": 2.24, "C2–C5": 1.47, "Ru1–C6": 2.19, "C5–C6": 1.42, "Ru1–C9": 2.19, "C5–C9": 1.42, "Ru1–C16": 2.3, "C12–C16": 1.5, "Ru1–C17": 2.35, "C16–C17": 1.41, "Ru1–C19": 2.36, "C17–C19": 1.42, "Ru1–C21": 2.4, "C19–C21": 1.42, "C21–C22": 1.51, "C22–C24": 1.53, "C22–C28": 1.54, "Ru1–C32": 2.33, "C21–C32": 1.41, "Ru1–C34": 2.26, "C16–C34": 1.43, "C32–C34": 1.41}, "bader_charge_e": 0.3, "bader_charges_e": {"Ru1": 0.5, "C2": -0.27, "C5": -0.04, "C6": -0.12, "C9": -0.13, "C12": 0.04, "C16": -0.03, "C17": -0.08, "C19": -0.13, "C21": -0.04, "C22": 0.07, "C24": 0.01, "C28": 0.02, "C32": -0.05, "C34": -0.08}, "work_function_eV": {"the_layer_alone": 5.69, "with_it": 4.01}, "wavenumbers_cm-1": "43 47 65 82 84 92 104 116 132 151 174 190 199 212 234 256 267 270 290 315 329 356 370 375 389 399 427 431 454 501 530 576 605 611 645 679 780 789 802 820 872 876 883 903 907 939 945 948 965 972 976 1001 1007 1018 1038 1061 1070 1096 1129 1152 1192 1198 1224 1255 1273 1303 1305 1336 1346 1359 1368 1371 1381 1408 1422 1428 1433 1434 1445 1450 1452 1464 1474 1485 1535 2256 2806 2914 2928 2931 2946 2976 2992 3001 3002 3008 3009 3021 3029 3042 3072 3087 3097 3111 3143", "to_the_nearest_spectators_Å": ["H18–O(l) 2.09", "H8–O(l) 2.32", "H3–O(l) 2.39"], "structure_Å": "Ru1 0.00 0.00 2.63; C2 -2.20 -2.45 1.71; H3 -3.21 -2.67 2.11; H4 -1.72 -3.51 1.75; C5 -1.48 -1.68 2.73; C6 -2.05 -0.47 3.23; H7 -2.08 -0.31 4.31; H8 -2.89 -0.05 2.68; C9 -0.22 -2.09 3.26; H10 -0.07 -2.07 4.34; H11 0.30 -2.90 2.74; C12 -1.52 2.54 4.40; H13 -1.27 3.34 5.13; H14 -1.93 3.02 3.50; H15 -2.29 1.90 4.86; C16 -0.28 1.77 4.07; C17 0.61 2.23 3.08; H18 0.36 3.14 2.53; C19 1.80 1.52 2.76; H20 2.50 1.96 2.04; C21 2.21 0.37 3.50; C22 3.56 -0.26 3.29; H23 3.79 -0.17 2.21; C24 3.63 -1.74 3.64; H25 3.53 -1.91 4.73; H26 2.85 -2.32 3.12; H27 4.61 -2.15 3.34; C28 4.63 0.55 4.05; H29 5.63 0.15 3.81; H30 4.47 0.48 5.13; H31 4.61 1.61 3.75; C32 1.35 -0.04 4.53; H33 1.61 -0.92 5.12; C34 0.13 0.61 4.80; H35 -0.51 0.23 5.60; Ru(s) 0.07 -1.26 -0.05; Ru(s) -1.26 0.96 0.09; Ru(s) -1.36 -3.65 -0.11; Ru(s) -2.66 -1.38 -0.10; O(l) 1.49 4.25 1.18; O(l) -2.74 1.75 1.21; O(l) -5.38 -2.95 1.16"}, "run_times": ["a search for a fragment's layers with the learned potential PET-MAD (137 atoms): 3,325 s on 16 vCPUs (AMD EPYC).", "anneals by molecular dynamics, and relaxations with a learned potential, and not DFT (108 atoms): 91 s on one shared H100.", "relaxations with a learned potential, and not DFT, 2 runs (108 to 143 atoms): 1 to 2 s each on one shared H100.", "rev-vdW-DF2 relaxation of a slab in our DFT code, 10 runs (108 to 143 atoms): 76 to 3,996 s each on 16 vCPUs (AMD EPYC, Intel Xeon).", "rev-vdW-DF2 single point on a slab in our DFT code, with a search for lower electronic states, 5 runs (108 to 143 atoms): 48 to 5,104 s each on 16 vCPUs (AMD EPYC, Intel Xeon).", "a search for a fragment's poses with the learned potential PET-MAD (135 atoms): 1,266 s on 16 vCPUs (AMD EPYC).", "a search for a fragment's poses among spectators with the learned potential PET-MAD (143 atoms): 604 s on 16 vCPUs (AMD EPYC).", "r²SCAN+rVV10 single point on a slab in our DFT code, with a search for lower electronic states, 2 runs (108 to 143 atoms): 284 to 657 s each on 16 vCPUs (AMD EPYC, Intel Xeon).", "optB88-vdW single point on a slab in our DFT code, with a search for lower electronic states, 2 runs (108 to 143 atoms): 93 to 445 s each on 16 vCPUs (AMD EPYC, Intel Xeon).", "RPBE single point on a slab in our DFT code, with a search for lower electronic states, 2 runs (108 to 143 atoms): 75 to 403 s each on 16 vCPUs (AMD EPYC, Intel Xeon).", "rev-vdW-DF2 force constants of an adsorbate by finite differences in our DFT code, 6 runs (143 atoms): 1,696 to 5,158 s each on 16 vCPUs (AMD EPYC, Intel Xeon)."]}